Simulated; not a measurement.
{"formula": "HgCr2Se4", "space_group": "Fd-3m", "property": "the elastic constants, and the bulk, shear and Young's moduli, in a hybrid", "method": {"name": "small strains in a hybrid, starting from the crystal as relaxed in B3LYP", "program": "dft", "run_in": "B3LYP", "as_run": ["The DFT code strained the relaxed crystal in B3LYP. Its stresses aren't corrected for its coarse k-mesh, since r²SCAN may not hold this insulator's state."], "in_general": "The crystal is strained slightly along each independent direction, in the hybrid that relaxed it and its own magnetic order. Each cell's atoms are relaxed on a coarse k-mesh, and r²SCAN's change of stress on a fine one corrects for that, except in a magnetic or correlated insulator, or where a strain nearly closes r²SCAN's gap. The moduli are Hill's means at 0 K. The DFT code relaxes the crystal and each strained cell's atoms, and gives the stresses. Our own scripts combine them and fit the constants."}, "caution": "Some of these results are doubtful; see the notes after them.", "values": {"bulk_modulus_in_GPa": 64, "shear_modulus_in_GPa": 29, "Young's_modulus_in_GPa": 75}, "structure": {"origin_choice": 2, "cell": {"a": 11.005}, "sites": [["Hg", "8a", 0.125, 0.125, 0.125], ["Cr", "16d", 0.5, 0.5, 0.5], ["Se", "32e", 0.2657, 0.2657, 0.2657]], "relaxed_in": "B3LYP", "starting_structure": "a calculated one from the Materials Project"}, "notes_on_the_results": {"notes": ["The DFT code strained the relaxed crystal in B3LYP. Its stresses aren't corrected for its coarse k-mesh, since r²SCAN may not hold this insulator's state.", "Elastic constants in GPa (atoms relaxed under strains of about 1%): C₁₁ = 90.1, C₁₂ = 50.2, C₄₄ = 37.2.", "A polycrystal, by Hill's mean: bulk modulus 63.5 GPa, shear modulus 29.0 GPa, Young's modulus 75.5 GPa, Poisson's ratio 0.30."]}, "run_times": {"this_calculation": ["B3LYP relaxation in a fixed cell for the elastic constants, 3 runs (14 atoms, 4×4×4 k-mesh, spin-polarised): from 59 s (2 steps) to 4.0 min (3 steps) on 32 vCPUs, summing to 7.8 min."]}}